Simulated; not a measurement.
{"formula": "C12H13NO8", "space_group": "P-1", "property": "effective masses", "method": {"name": "r²SCAN+rVV10 without spin–orbit coupling or phonons, as the bare bands' conductivity masses, averaged over each edge's carriers at 300 K", "program": "The DFT code and BoltzTraP2 26.3.1"}, "notes": ["A carrier's mass is the harmonic mean over directions.", "The distance to the next band is the least at one k-point, among the states within 0.1 eV of the edge.", "A density-of-states mass gives the effective density of states at 300 K, and can lie under the conductivity mass where a band isn't parabolic.", "Values are capped at 50 mₑ. A heavier mass is only rough, and the interpolation's noise can make it far too light.", "Coordinates of k are in the reciprocal axes of the conventional cell.", "The remaining notes are on the crystal's structure and ground state.", "In a crystal of molecules, the gap in r²SCAN+rVV10 was typically 35 to 45% narrower than by G₀W₀ in our tests."], "caution": "Some of these results are doubtful; see the notes after them.", "values": {"electron_mass_mₑ": 6.2, "electron_masses_by_direction_mₑ": {"at 11° from c": 2.4, "at 19° from a": 18, "at 6° from the normal to the ac plane": "over 50"}, "electron_density_of_states_mass_mₑ": 7.6, "effective_density_of_conduction_states_at_300_K_per_cm3": 5.2e+20, "conduction_bottom_at": "zone-boundary point k = (0.5, −0.5, 0)", "distance_to_the_next_conduction_band_eV": 0.01, "hole_mass_mₑ": "over 50", "hole_masses_by_direction_mₑ": {"at 6° from b": 41, "at 13° from [10−1]": "over 50", "at 20° from the normal to the bc plane": "over 50"}, "hole_density_of_states_mass_mₑ": 15, "effective_density_of_valence_states_at_300_K_per_cm3": 1.5e+21, "valence_top_at": "near k = (−0.56, 0.37, 0.47)", "distance_to_the_next_valence_band_eV": 0.07}, "structure": {"cell": {"a": 7.328, "b": 9.518, "c": 9.677, "alpha": 95.26, "beta": 96.89, "gamma": 111.75}, "sites": [["C", "2i", 0.2162, 0.3491, 0.107], ["C", "2i", 0.2388, 0.1626, 0.2633], ["C", "2i", 0.2426, 1.0017, 0.4443], ["C", "2i", 0.239, 0.2021, 0.1289], ["C", "2i", 0.2467, 0.0235, 0.2923], ["C", "2i", 0.2297, 0.621, 0.6944], ["C", "2i", 0.254, 0.1025, 0.0195], ["C", "2i", 0.2627, 0.7654, 0.1885], ["C", "2i", 0.2485, 0.1402, 0.8735], ["C", "2i", 0.2623, 0.9228, 0.1818], ["C", "2i", 0.2696, 0.967, 0.0486], ["C", "2i", 0.2595, 0.5226, 0.574], ["H", "2i", 0.0913, 0.4451, 0.8046], ["H", "2i", 0.0921, 0.6399, 0.6718], ["H", "2i", 0.1795, 0.7842, 0.3925], ["H", "2i", 0.1365, 0.4107, 0.5503], ["H", "2i", 0.2102, 0.6104, 0.9083], ["H", "2i", 0.2298, 0.2392, 0.3498], ["H", "2i", 0.2587, 0.068, 0.6842], ["H", "2i", 0.2819, 0.8906, 0.9641], ["H", "2i", 0.2689, 0.5779, 0.4798], ["H", "2i", 0.3388, 0.5144, 0.8436], ["H", "2i", 0.3523, 0.7325, 0.721], ["H", "2i", 0.3629, 0.5689, 0.1259], ["H", "2i", 0.3966, 0.5034, 0.6011], ["O", "2i", 0.0546, 0.356, 0.0752], ["O", "2i", 0.1775, 0.6873, 0.2787], ["O", "2i", 0.2024, 0.8669, 0.4808], ["O", "2i", 0.2349, 0.2587, 0.8454], ["O", "2i", 0.2554, 0.0333, 0.7805], ["O", "2i", 0.2759, 0.1135, 0.5334], ["O", "2i", 0.3424, 0.7151, 0.0991], ["O", "2i", 0.3864, 0.4689, 0.1363], ["N", "2i", 0.2178, 0.5434, 0.8218]], "relaxed_in": "r²SCAN+rVV10", "starting_structure": "a measured one from the Crystallography Open Database"}, "ground_state": {"method": "r²SCAN+rVV10", "program": "dft", "energy_above_hull_meV_per_atom": 145, "magnetic_order": "none"}, "notes_on_the_results": {"notes": ["Electrons, whose edge lies at the zone-boundary point k = (0.5, −0.5, 0): 2.40 mₑ at 11° from c, 18.3 at 19° from a and 110 at 6° from the normal to the ac plane, with a harmonic mean of 6.25. Their density-of-states mass, with all bands and valleys, is 7.56 mₑ. At the edge's own wavevector, the next band lies 0.16 eV higher. Among the states within 0.1 eV of the edge, that vertical distance falls to about 0.01 eV.", "Holes, whose edge lies at a point near k = (−0.56, 0.37, 0.47): 40.6 mₑ at 6° from b, 79 at 13° from [10−1] and 89 at 20° from the normal to the bc plane, with a harmonic mean of 62. Their density-of-states mass, with all bands and valleys, is 15.4 mₑ. At the edge's own wavevector, the next band lies 0.12 eV lower. Among the states within 0.1 eV of the edge, that vertical distance falls to about 0.07 eV.", "HSE06 puts the valence top near k = (0.33, 0.25, −0.5), so the holes' masses may differ from these."], "on_the_method": {"known_error": "We have no test on crystals of molecules or on bands as narrow as its electrons' and holes', whose masses depend strongly on the functional, and whose real carriers often hop as small polarons."}}, "run_times": {"this_property": ["r²SCAN+rVV10 single point with band energies, 6 runs (68 atoms, 18 k-points): from 17 s (bands at 1 k-point) to 2.3 min (bands at 320 k-points) on 16 vCPUs (Intel Xeon), summing to 6.9 min.", "BoltzTraP2, band interpolation and Boltzmann transport (68 atoms, 9 bands, 382 irreducible k-points): 5 s on 4 vCPUs (Intel Xeon).", "Together these used 1.9 vCPU-hours."]}}